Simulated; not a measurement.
{"formula": "SrMgZn", "space_group": "P4/nmm", "property": "electric field gradients and quadrupole couplings", "method": {"name": "r²SCAN", "program": "dft", "known_error": "In our tests on 74 crystals, 83 quadrupole couplings of various elements lay typically 10% from the measured ones, and within 25% four times in five, though small ones can be far off."}, "notes": ["The gradients are for atoms at rest. Vzz is the tensor's principal value of largest size. A coupling is the size of eQVzz/h, for the isotope's tabulated quadrupole moment Q (Stone, IAEA, INDC(NDS)-0833, 2021)."], "caution": "Some of these results are doubtful; see the notes after them.", "values": {"sites": {"Sr": {"Vzz_1e21_V_per_m2": 1.97, "asymmetry": 0.0, "isotope": "87Sr", "quadrupole_coupling_size_MHz": 14.5, "highest_NQR_line_MHz": 2.42}, "Mg": {"Vzz_1e21_V_per_m2": -0.1, "asymmetry": 0.0, "isotope": "25Mg", "quadrupole_coupling_size_MHz": 0.472, "highest_NQR_line_MHz": 0.142}, "Zn": {"Vzz_1e21_V_per_m2": -0.3, "asymmetry": 0.0, "Vzz_axis": "along c", "isotope": "67Zn", "quadrupole_coupling_size_MHz": 0.879, "highest_NQR_line_MHz": 0.264}}}, "structure": {"origin_choice": 2, "cell": {"a": 4.563, "c": 8.089}, "sites": [["Sr", "2c", 0.25, 0.25, 0.3428], ["Mg", "2a", 0.75, 0.25, 0], ["Zn", "2c", 0.25, 0.25, 0.782]], "relaxed_in": "r²SCAN", "starting_structure": "a guess, made by putting other elements into another crystal's structure, and relaxing or resizing it with learned potentials"}, "ground_state": {"method": "r²SCAN", "program": "dft", "energy_above_hull_meV_per_atom": 3, "magnetic_order": "none"}, "notes_on_the_results": {"notes": ["At Zn, a coarser mesh of k-points changes the gradient by 22%.", "At Sr and Mg, a coarser mesh of k-points may change the gradient by up to a quarter, or by 0.04 × 10²¹ V/m² where it is small.", "The remaining notes are on the crystal's structure and ground state.", "Learned potentials relaxed some other structures of this formula and put them higher, and DFT didn't calculate them, so one may still be lower."]}, "run_times": {"this_property": ["r²SCAN single point with electric field gradients (6 atoms, 2,268 k-points): 11 s on 16 vCPUs (AMD EPYC).", "r²SCAN single point with electric field gradients (6 atoms, 1,152 k-points): 26 s on 4 vCPUs (AMD EPYC).", "Together these used 4.7 vCPU-minutes."]}}